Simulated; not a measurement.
{"formula": "In2GeS4", "space_group": "C2/m", "property": "infrared spectrum", "method": {"name": "r²SCAN, from the harmonic vibrations at Γ and the Born charges", "program": "dft", "known_error": "In our tests of r²SCAN on 200 measured infrared and Raman lines of 41 crystals, half of the frequencies were within 1.6% and nine in ten within 7%, soft ones worst, but no intensity was compared with a measurement."}, "notes": ["By symmetry, the optical modes are 6Ag + 3Bg, seen in Raman spectra alone; and 3Au + 6Bu, seen in infrared spectra alone.", "Only a few kinds of bond are examined in naming a mode's motion, so it may also stretch others.", "The lines are at their harmonic, transverse frequencies, and a negative one is imaginary. Stability away from Γ wasn't calculated. Intensities are areas, averaged over directions and for a mole of the formula as it's written. A relative one has the largest as 100, and is null where symmetry forbids the line. Brackets give the direction of the field that is absorbed. Only the main shares of the kinetic energy are given."], "caution": "Some of these results are doubtful; see the notes after them.", "structure": {"cell": {"a": 13.735, "b": 3.85, "c": 6.51, "beta": 114.57}, "sites": [["In", "4i", 0.2741, 0, 0.2865], ["Ge", "2a", 0, 0, 0], ["S", "4i", 0.1263, 0, 0.4474], ["S", "4i", 0.3612, 0, 0.007]], "relaxed_in": "r²SCAN", "starting_structure": "a calculated one from the Alexandria database"}, "values": {"infrared_active_lines": 9, "strongest_line_cm-1": null, "as_calculated_for_the_unstable_structure": {"strongest_line_cm-1": null, "its_intensity_km_per_mol": null, "total_intensity_km_per_mol": 5502, "highest_polar_longitudinal_frequency_cm-1": 309, "lines": [{"frequency_cm-1": -79, "symmetry": "Bu (⊥ b)", "relative_intensity": 100, "raman_active": false, "kinetic_energy": "S 71%, Ge 21%"}, {"frequency_cm-1": -65, "symmetry": "Au (∥ b)", "relative_intensity": 83, "raman_active": false, "kinetic_energy": "Ge 54%, S 46%"}, {"frequency_cm-1": 69, "symmetry": "Bg", "relative_intensity": null, "raman_active": true, "kinetic_energy": "In 88%"}, {"frequency_cm-1": 69, "symmetry": "Au (∥ b)", "relative_intensity": 22, "raman_active": false, "kinetic_energy": "S 42%, In 30%, Ge 28%"}, {"frequency_cm-1": 80, "symmetry": "Bu (⊥ b)", "relative_intensity": 31, "raman_active": false, "kinetic_energy": "Ge 74%"}, {"frequency_cm-1": 84, "symmetry": "Ag", "relative_intensity": null, "raman_active": true, "kinetic_energy": "In 93%"}, {"frequency_cm-1": 149, "symmetry": "Bu (⊥ b)", "relative_intensity": 4, "raman_active": false, "kinetic_energy": "Ge 54%, S 40%"}, {"frequency_cm-1": 156, "symmetry": "Ag", "relative_intensity": null, "raman_active": true, "kinetic_energy": "In 86%"}, {"frequency_cm-1": 165, "symmetry": "Ag", "relative_intensity": null, "raman_active": true, "kinetic_energy": "S 99%", "motion": "stretches In–S"}, {"frequency_cm-1": 198, "symmetry": "Bg", "relative_intensity": null, "raman_active": true, "kinetic_energy": "S 99%"}, {"frequency_cm-1": 211, "symmetry": "Bu (⊥ b)", "relative_intensity": 95, "raman_active": false, "kinetic_energy": "S 71%, In 28%", "motion": "stretches In–S"}, {"frequency_cm-1": 231, "symmetry": "Au (∥ b)", "relative_intensity": 34, "raman_active": false, "kinetic_energy": "S 83%, In 17%", "motion": "stretches In–S"}, {"frequency_cm-1": 233, "symmetry": "Ag", "relative_intensity": null, "raman_active": true, "kinetic_energy": "S 95%", "motion": "stretches In–S"}, {"frequency_cm-1": 237, "symmetry": "Bu (⊥ b)", "relative_intensity": 11, "raman_active": false, "kinetic_energy": "S 49%, In 36%, Ge 15%", "motion": "stretches In–S"}, {"frequency_cm-1": 256, "symmetry": "Bg", "relative_intensity": null, "raman_active": true, "kinetic_energy": "S 90%", "motion": "stretches In–S"}, {"frequency_cm-1": 279, "symmetry": "Bu (⊥ b)", "relative_intensity": 13, "raman_active": false, "kinetic_energy": "S 97%", "motion": "stretches In–S"}, {"frequency_cm-1": 285, "symmetry": "Ag", "relative_intensity": null, "raman_active": true, "kinetic_energy": "S 90%", "motion": "stretches In–S"}, {"frequency_cm-1": 306, "symmetry": "Ag", "relative_intensity": null, "raman_active": true, "kinetic_energy": "S 96%", "motion": "stretches In–S"}]}}, "ground_state": {"method": "r²SCAN", "program": "dft", "energy_above_hull_meV_per_atom": 80, "magnetic_order": "none"}, "notes_on_the_results": {"notes": ["The mode at 79i cm⁻¹ would give the strongest line if its frequency were real. The second strongest line, at 211 cm⁻¹, is 95% as strong as the strongest, so a small error could make them change places. No line or strength counts as a value, since the structure is unstable.", "The Born charges, as means over directions and each element's atoms, are 3.79 for In, 4.55 for Ge and −3.03 for S. A line's dipole needn't follow from the mean Born charges, since their principal values run from 3.01 to 5.84 for Ge and from −4.46 to −1.37 for S.", "An imaginary frequency means that in r²SCAN the crystal would distort along that vibration. Moving the atoms along the vibration at 79i cm⁻¹ would lower the space group to Cm.", "The remaining notes are on the crystal's structure and ground state.", "Another structure of this formula, one built by analogy with a form of PbIn₂S₄, in space group Pnma, lies 38 meV per atom below the crystal.", "At its size, the gap in r²SCAN is typically 20 to 40% too narrow, by our tests, and can be under half the real one."]}, "run_times": {"this_property": ["r²SCAN DFPT Γ-point phonons, permittivity and Born charges with their ground state (7 atoms, 144 k-points, 576-point k-mesh for the density and further k-points of its own for the field's response): 58 s on 16 vCPUs (AMD EPYC)."]}}